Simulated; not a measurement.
{"formula": "PrZnPO", "space_group": "R-3m", "property": "electric field gradients and quadrupole couplings", "method": {"name": "r²SCAN", "program": "our DFT code", "known_error": "In our tests on 74 crystals, 83 quadrupole couplings of various elements lay typically 10% from the measured ones, and within 25% four times in five, though small ones can be far off."}, "notes": ["The gradients are for atoms at rest. Vzz is the tensor's principal value of largest size. A coupling is the size of eQVzz/h, for the isotope's tabulated quadrupole moment Q (Stone, IAEA, INDC(NDS)-0833, 2021).", "Any hyperfine field from the 4f moments of Pr is left out.", "The remaining notes are on the crystal's structure and ground state.", "Pr is calculated as trivalent, with its 4f electrons held in the core, so their moment and levels are left out. Its PAW file is pslibrary's, regenerated with an added f projector that was set by agreement with VASP.", "Pr's filled 4f level can really lie above the anions' bands, and narrow the gap greatly.", "The gap in r²SCAN is typically 20 to 30% too narrow, by our tests."], "caution": "The crystal's structure or ground state is in some doubt; see the notes after the results.", "values": {"sites": {"Pr": {"Vzz_1e21_V_per_m2": null}, "Zn": {"Vzz_1e21_V_per_m2": 2.38, "asymmetry": 0.0, "Vzz_axis": "along c (towards a neighbouring P)", "isotope": "67Zn", "quadrupole_coupling_size_MHz": 7.01, "highest_NQR_line_MHz": 2.1}, "P": {"Vzz_1e21_V_per_m2": -0.72, "asymmetry": 0.0}, "O": {"Vzz_1e21_V_per_m2": -1.13, "asymmetry": 0.0, "isotope": "17O", "quadrupole_coupling_size_MHz": 0.702, "highest_NQR_line_MHz": 0.211}}}, "structure": {"cell": {"a": 4.004, "c": 31.35}, "sites": [["Pr", "6c", 0, 0, 0.1182], ["Zn", "6c", 0, 0, 0.304], ["P", "6c", 0, 0, 0.3847], ["O", "6c", 0, 0, 0.195]], "relaxed_in": "r²SCAN", "starting_structure": "a calculated one from the Materials Project"}, "ground_state": {"method": "r²SCAN", "program": "our DFT code", "energy_above_hull_meV_per_atom": 0, "magnetic_order_without_4f_moments": "none"}, "notes_on_the_results": {"notes": ["In 10²¹ V/m², Vzz comes out as +1.69 (asymmetry 0.00) at Pr. That isn't given as a value, since the 4f electrons are frozen as a round shell, which leaves out their own gradient.", "The remaining notes are on the crystal's structure and ground state.", "Learned potentials relaxed some other structures of this formula and put them higher, and DFT didn't calculate them, so one may still be lower."]}, "run_times": {"this_property": ["Our DFT code, r²SCAN single point with electric field gradients (8 atoms, 338 k-points): 8 s on 4 vCPUs (AMD EPYC)."]}}